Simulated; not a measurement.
{"formula": "Ba2SrCr2O6", "space_group": "I4/mmm", "property": "magnetic ground state among collinear orders", "method": {"name": "r²SCAN+U (U = 1 eV on Cr)", "program": "dft", "known_error": "On oxides and halides with a U in our tests, it told rightly whether a magnet has a net moment or is an antiferromagnet in 158 of 184, missed measured ordered moments by 0.3 μB on average, and gave an order to 10 of 11 that really have none. Its competing phases and elements may have used any of our builds. Put on one zero, their energies agreed within 0.13 meV per atom in nine of ten, but about one magnetic run in fifty ended in another state."}, "notes": ["The moments are spins alone, and a site's is that within a sphere whose radius is about 0.4 of its atom's shortest bond.", "In our tests on oxides, the gap in r²SCAN with a U missed measured ones by 0.5 eV on average, and was about as often too wide as too narrow."], "caution": "Some of these results are doubtful; see the notes after them.", "values": {"magnetic_order": "antiferromagnetic", "kind_of_order_is_decided_in_this_method": false, "net_moment_μB_per_formula_unit": 0.0, "site_moments_μB": {"Cr": [2.33, -2.33]}, "list_of_orders": [{"order": "spins opposed in none of the Cr–Cr pairs at 3.96 Å, none at 3.99 Å and all at 6.91 Å", "energy_meV_per_magnetic_atom": -0.5}, {"order": "the ground state's order (spins opposed in none of the Cr–Cr pairs at 3.96 Å, all at 3.99 Å and all at 6.91 Å)", "energy_meV_per_magnetic_atom": -0.5}, {"order": "parallel spins", "energy_meV_per_magnetic_atom": 0}, {"order": "spins opposed in none of the Cr–Cr pairs at 3.96 Å, all at 3.99 Å and none at 6.91 Å", "energy_meV_per_magnetic_atom": 0.1}, {"order": "spins opposed in all of the Cr–Cr pairs at 3.96 Å, all at 3.99 Å and half at 6.91 Å", "energy_meV_per_magnetic_atom": 19.9}]}, "structure": {"cell": {"a": 3.963, "c": 20.63}, "sites": [["Ba", "4e", 0, 0, 0.1793], ["Sr", "2a", 0, 0, 0], ["Cr", "4e", 0, 0, 0.4032], ["O", "4e", 0, 0, 0.3119], ["O", "8g", 0, 0.5, 0.0813]], "relaxed_in": "r²SCAN+U (U = 1 eV on Cr)", "starting_structure": "a calculated one from the Open Quantum Materials Database"}, "ground_state": {"method": "r²SCAN+U", "program": "dft", "energy_above_hull_meV_per_atom": 18}, "notes_on_the_results": {"notes": ["By their coarse meshes of k-points, the list's energies can be several meV off.", "The magnetic order is undecided, since the lowest states are too close to rank with confidence. One of them has a net moment of 6.0 μB per formula unit, and the values are for another. Spins are parallel out to 3.96 Å, and opposed in all of the Cr–Cr pairs at 3.99 Å and in none at 5.60 Å. The spins form alternating (001) layers, 4.0 to 6.3 Å apart. The pairs that O bridges at over 140° are Cr–O–Cr at 3.96 Å (162°), all parallel.", "This is the lowest state found from ten collinear starts. The list's distances and energies, per Cr, are from rougher runs with fewer k-points, on the structure relaxed from parallel spins. With the full k-points, and relaxed only where that promised a gain, this state lies 0.5 meV per Cr below parallel spins. Relaxing this order promised next to no gain, so its structure is the one to which the parallel start relaxed. The gap depends on the order: in r²SCAN+U and on the same k-points, another state, with a net moment of 6.0 μB per formula unit, has a gap that is 0.46 eV narrower. The list leaves out further states, from +2.9 up."]}}